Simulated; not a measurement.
{"material": "amorphous Be₂Nd₂O₅ on GaN", "family": "amorphous insulators on GaN and silicon carbide", "design": {"channel": "GaN", "host": "Be", "guest": "Nd", "share": 0.5, "nitrogen": 0}, "what": "band alignment of amorphous Be₂Nd₂O₅ on GaN(0001)", "method": "The line-up is the mean of 10 stacks in r²SCAN, and the insulator's edges are the median of 6 vibrating cells in dielectric-dependent PBE0. All were quenched with the learned potential PET-MAD. The channel's edges are HSE06's, with spin–orbit coupling. The code is our DFT code, but for the channel's lattice and spin–orbit shift and the permittivity, which are VASP's. The interfaces are abrupt, with no interlayer. A stack has a gap if r²SCAN gives it over 0.3 eV at its one k-point. The others are averaged in, and the barriers are unsound if they are the majority. The optical permittivity is from r²SCAN in VASP.", "check_against_measurements": {"summary": "Barriers for holes were compared with 18 photoemission values from three groups, mostly of simple oxides on GaN. A change of insulator within one group's values was 0.63 eV off, against 1.03 eV for predicting no change, but among the metal oxides alone it was hardly better than predicting no change. Barriers for electrons failed the same check (1.6 eV off, no better than no change), and oxynitrides, the interface's own dipole and the other properties are unchecked.", "properties": {"barrier for holes": {"bar": "missed, with an error in a change of 0.63 eV, where 0.5 was allowed and predicting no change gives 1.03", "least_change_taken_as_resolved": "0.65 eV"}}, "failed": {"barrier for electrons": "an error in a change of 1.63 eV, against a bar of 0.50 and 1.60 for predicting no change"}}, "known_limit": "Against 12 measured cases on GaN and SiC, ten of this method's conduction edges were within about 0.8 eV, as often high as low. MgO's was about 3 eV too low, and that of an oxide of Al and Ti 1.5 eV too high. So a change in the barrier for electrons between insulators was no better than predicting none. Where our DFT code holds a lanthanide's 4f shell in the core, it uses pslibrary's PAW files with an added f projector. That projector was set by agreement with VASP, so a repeat in VASP isn't wholly independent.", "caveats": ["The learned potential treated Nd as La. DFT has Nd with its 4f shell in the core, so the edges leave out any 4f levels.", "By our own rule, a cell is partly crystallised if its cations' strongest Bragg peak is over half a perfect crystal's. Glassy ones have 0.15 to 0.4 of it, and some lie between.", "The hybrid's gaps of these glasses can miss those of real films by about 2 eV either way. Silica's is 9.9 eV against a measured 8.9 (Afanas'ev and Stesmans, 2000), and MgO's barriers on GaN are 2.3 eV for holes and 0.1 for electrons, against a measured 1.2 and 2.8 (Supardan and colleagues, 2019)."], "percent_of_stacks_with_a_gap": 100.0, "channel_gap_ev": 3.154, "values": {"electron_barrier_ev": 1.616, "hole_barrier_ev": 1.093, "insulator_gap_ev": 5.863, "density_g_cm3": 5.635, "optical_permittivity": 3.719}, "standard_errors_of_sampling": {"electron_barrier_ev": 0.166, "hole_barrier_ev": 0.104, "insulator_gap_ev": 0.176, "density_g_cm3": 0.027, "optical_permittivity": 0.007}, "partly_crystallised_but_counted_with_the_rest": {"stacks": "0 of 10", "cells_of_the_glass": "0 of 6"}, "definitions": "The barrier for holes is the channel's valence edge less the insulator's, and that for electrons is the insulator's conduction edge less the channel's. By our own rule, the glass's valence edge passes over one filled level for every 20 anions, which in oxides usually puts it 0.2 to 0.7 eV under the highest, and with nitrogen can put it further. Its conduction edge passes over up to as many empty levels that are spread over fewer than ten atoms.", "run_times": ["r²SCAN and HSE06 on the channel's crystal in our DFT code (4 atoms): 11 s on 16 vCPUs (Intel Xeon).", "melt, quench and vibrations of the glass with PET-MAD, 6 runs (117 atoms): 1,978 to 2,668 s each on 4 vCPUs (AMD EPYC).", "r²SCAN relaxation of the glass in our DFT code, 6 runs (117 atoms): 189 to 383 s each on 16 vCPUs (AMD EPYC, Intel Xeon).", "levels of the glass in our DFT code, once with HSE06 and twice with dielectric-dependent PBE0, 6 runs (117 atoms): 188 to 441 s each on 16 vCPUs (AMD EPYC, Intel Xeon).", "melt and quench of the insulator on the channel with PET-MAD, 10 runs (294 atoms): 1,024 to 3,046 s each on 16 vCPUs (AMD EPYC).", "r²SCAN relaxation of the stack in our DFT code, 10 runs (384 atoms): 385 to 905 s each on 16 vCPUs (AMD EPYC, Intel Xeon)."]}